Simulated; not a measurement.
{"formula": "Ta0.5Nb0.5N", "space_group": "P-6m2", "property": "random alloy", "of": {"alloy": "Ta1-xNbxN", "x": 0.5}, "method": {"name": "r²SCAN on a special quasirandom cell of 60 atoms, at 0 K and without the entropy of mixing", "program": "The DFT code, and icet 4.0 for the arrangement", "known_error": "We have no test on such alloys, and in our tests on eight alloys of two metals, the mixing energy missed the measured or fitted one by 17 meV per atom on average, and by 48 in Cu–Au."}, "notes": ["Neither end member was found to have moments, and the cell was calculated without spin.", "The distances are means over each shared site's 6 nearest atoms.", "The formation energy is relative to bcc Ta, bcc Nb and N₂ molecules."], "structure": {"cell": {"a": 2.945, "c": 2.881}, "sites": [[{"Ta": 0.5, "Nb": 0.5}, "1a", 0, 0, 0], ["N", "1d", "1/3", "2/3", 0.5]], "relaxed_in": "r²SCAN", "starting_structure": "one between the relaxed TaN and NbN, both begun in the structure of TaN, which is a measured one from the Crystallography Open Database"}, "values": {"mixing_energy_meV_per_atom": -2.9, "interaction_parameter_eV_per_shared_site": -0.023, "formation_energy_eV_per_atom": -1.337, "density_g_per_cm3": 11.59, "volume_Å3_per_atom": 10.82, "volume_above_vegards_law_percent": 0.0, "mean_nearest_neighbour_distances_Å": {"Ta–N": 2.22, "Nb–N": 2.24}}, "ground_state": {"method": "r²SCAN", "program": "dft", "energy_above_hull_meV_per_atom": 16}, "notes_on_the_results": {"notes": ["Among measured and predicted phases the hull is of Ta2NbN3 (P-62m) and NbN (P-62m), and lies 19 meV per atom below the end members in this structure, from which the mixing energy is taken.", "The mixing energy takes the end members on the cell's own k-points, and would be −2.9 meV per atom with them on their usual meshes. In our tests on small cells of metals, the k-points left errors of up to 4 meV per atom in the mixing energy.", "The structure is the supercell's average, in TaN's symmetry, and the atoms lie up to 0.03 Å from its sites. A learned potential took the relaxation's first steps, and DFT finished it.", "Another structure of this formula, one from the Materials Project in space group R-3m, lies 284 meV per atom above the crystal."]}, "run_times": {"this_property": ["r²SCAN single point, 10 runs (2 atoms): from 4 s (8×8×8 k-mesh, spin-polarised) to 28 s (4,500 k-points) on 4 vCPUs, summing to 96 s.", "r²SCAN single point (60 atoms, 150 k-points): 2.9 min on 16 vCPUs (AMD EPYC).", "r²SCAN relaxation, 4 runs (2 atoms): from 10 s (17×17×17 k-mesh, 5 steps) to 17 s (23×23×23 k-mesh, 4 steps) on 4 vCPUs, summing to 52 s.", "r²SCAN relaxation (60 atoms, 4×4×4 k-mesh, 5 steps): 1.8 min on 16 vCPUs (AMD EPYC).", "r²SCAN single point with band energies, 8 runs (2 atoms, 2,366 k-points): from 5 s (bands at 20 k-points) to 18 s (bands at 2,185 k-points) on 4 vCPUs, summing to 62 s.", "r²SCAN single point with density of states (2 atoms, 20×20×20 k-mesh): 13 s on 4 vCPUs (Intel Xeon).", "r²SCAN+SOC single point with density of states (2 atoms, 20×20×20 k-mesh): 7 s on 16 vCPUs (Intel Xeon).", "r²SCAN+SOC single point with band energies (2 atoms, 20×20×20 k-mesh, bands at 10 k-points): 13 s on 4 vCPUs (Intel Xeon).", "The learned potential PET-MAD, first guess at the structure, which DFT may not use (2 atoms): 12 s on 4 vCPUs (AMD EPYC).", "The learned potential PET-MAD, relaxations of the shaken end members, with the choice of their supercell, 2 runs: 31 s (60 atoms) and 38 s (130 atoms) on 4 vCPUs.", "HSE06 single point with band energies, 2 runs (2 atoms, 810 k-points, bands at 5 k-points): 22 to 23 s each on 16 vCPUs (AMD EPYC).", "icet and the learned potential PET-MAD, search for a special quasirandom structure, and its relaxation to start DFT from (60 atoms): 25 s on 4 vCPUs (AMD EPYC).", "Together these used 1.9 vCPU-hours.", "Of these, the runs added for a random alloy's supercell (methods run: r²SCAN, a learned potential, HSE06) used 1.8 vCPU-hours.", "A calculation may also rest on runs that weren't added for it.", "Its runs, timed or not, include those on its pure end members."]}}